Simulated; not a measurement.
{"formula": "BaZnAsF", "space_group": "P4/nmm", "property": "point defect", "of": {"defect": "Ba on Zn's site"}, "method": {"name": "HSE06 supercell at one k-point, with the atoms held where r²SCAN left them after a search in PBEsol, and corrected for its size", "program": "VASP 6.6.1, with our DFT code for the band gap and the permittivities, and pydefect 0.10.1 for the correction"}, "notes": ["Charges from +2 to −2 were calculated, in a supercell of 48 atoms whose images lie 9.5 Å apart. There, at one mean-value k-point, away from Γ, VASP relaxed 17 defect structures with PBEsol, and then, with r²SCAN, the best at each charge that the defect held. A relaxation stops, often at its first step in the second functional, once it is predicted to gain under 4 meV more in the first or 8 meV in the second, and that gain is counted. One that runs out of steps may have up to 50 meV left. The size correction (after Kumagai and Oba) uses a static permittivity of 13.5 to 17.8 by axis.", "VASP then ran HSE06 on one of the defect's structures and on the perfect cell, with the atoms held. Those are the states that were stable in r²SCAN or might become so, and the hybrid hasn't tested any other charge. The valence-band top is the perfect cell's highest level, moved by r²SCAN's step from its k-point to the true top, and the gap of 1.0 eV is HSE06's by our DFT code.", "An electron that might trap itself beside it wasn't sought. Only the nearest neighbours are listed, so longer bonds may be left out."], "values": {"host_band_gap_eV": 1.01, "stable_charges": [0], "transition_levels": []}, "structure": {"origin_choice": 2, "cell": {"a": 4.234, "c": 9.566}, "sites": [["Ba", "2c", 0.25, 0.25, 0.3366], ["Zn", "2a", 0.75, 0.25, 0], ["As", "2c", 0.25, 0.25, 0.8455], ["F", "2b", 0.75, 0.25, 0.5]], "relaxed_in": "r²SCAN", "starting_structure": "a calculated one from the Materials Project"}, "ground_state": {"method": "r²SCAN", "program": "our DFT code", "energy_above_hull_meV_per_atom": 0, "magnetic_order": "none"}, "notes_on_the_results": {"notes": ["The defect is neutral at every Fermi level, with no level found in the gap. No positive state was found to be stable in the gap. No negative state was found to be stable in the gap.", "Counting from the valence-band top, the study from r²SCAN's energies, in the same gap, has no level in the gap.", "At a charge of 0, it has 4 As at 2.89 to 2.94 Å and 4 Zn at 3.14 to 3.19 Å, where Zn had 4 As at 2.58 Å and 4 Zn at 2.99 Å.", "The remaining notes are on the crystal's structure and ground state.", "At its size, the gap in r²SCAN is typically 20 to 40% too narrow, by our tests, and can be under half the real one."], "on_the_method": {"known_error": "This sort of defect wasn't checked systematically, but donors' levels deeper than 0.1 eV were 0.3 eV from measured ones on average, and anion vacancies' 0.5 eV."}}, "run_times": {"this_property": ["Our DFT code, r²SCAN single point (8 atoms, 64 k-points): 8 s on 4 vCPUs (AMD EPYC).", "Our DFT code, HSE06 single point (8 atoms, 147 k-points): 38 s on 16 vCPUs (AMD EPYC).", "Our DFT code, r²SCAN single point with band energies (8 atoms, 147 k-points, bands at 4 k-points): 7 s on 4 vCPUs (AMD EPYC).", "Our DFT code, r²SCAN DFPT Γ-point phonons, permittivity and Born charges with their ground state (8 atoms, 256 k-points, further k-points of its own for the field's response): 78 s on 16 vCPUs (AMD EPYC).", "pydefect, finite-size charge corrections, 17 runs: 2 to 3 s each on 4 vCPUs, summing to 36 s.", "Its runs, timed or not, include those on the perfect crystal, and the semilocal search for the defect's structures."]}}